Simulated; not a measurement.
{"formula": "NaInNpCl6", "space_group": "P-31c", "property": "band gap", "method": {"name": "HSE06, without phonons or spin–orbit coupling", "program": "dft", "known_error": "We have no test on such magnets, and in our tests on four magnetic dioxides of actinides HSE06 missed the measured gap by 0.3 eV on average."}, "notes": ["The least direct gap is taken within one spin.", "HSE06's band edges were sought on its k-mesh, at points where the ground state's bands lie at or near their edges, and where its own levels pointed to a narrower gap. So a place that symmetry doesn't fix is usually taken from those bands, and is only rough.", "Spin–orbit coupling, which is left out, splits a partly filled f shell, and may change this gap markedly.", "Coordinates of k are in the reciprocal axes of the conventional cell.", "The remaining notes are on the crystal's structure and ground state.", "A partly filled 5f shell has several states in r²SCAN, and a calculation can end in one that is up to 0.1 eV per atom above the lowest, with another gap and another ranking of the magnetic orders.", "The ground state's moments on neptunium are the spins alone, without the orbital moments that spin–orbit coupling brings. The real moments on neptunium, and their order, may be quite different, or they may vanish.", "r²SCAN puts the filled 5f levels of neptunium too high and the empty ones too low, so the real gap may be much wider than r²SCAN's, as it was by 1.5 to 2 eV in our tests of three dioxides.", "r²SCAN+rVV10 can choose the wrong magnetic order, or give one to a crystal that really has none."], "caution": "Some of these results are doubtful; see the notes after them.", "values": {"band_gap_eV": 2.01, "gap_type": "between opposite spins", "valence_top_at": "Γ", "conduction_bottom_at": "near k = (0.33, 0.33, 0.42)", "least_direct_gap_eV": 2.16, "least_direct_gap_at": "Γ", "band_gap_with_spin_orbit_eV": null}, "structure": {"cell": {"a": 7.039, "c": 12.836}, "sites": [["Na", "2c", "1/3", "2/3", 0.25], ["In", "2b", 0, 0, 0], ["Np", "2d", "2/3", "1/3", 0.25], ["Cl", "12i", 0.0172, 0.3749, 0.6332]], "relaxed_in": "r²SCAN+rVV10", "starting_structure": "a calculated one from the Alexandria database"}, "ground_state": {"method": "r²SCAN+rVV10", "program": "dft", "energy_above_hull_meV_per_atom": 118, "band_gap_eV": 1.14, "band_gap_with_spin_orbit_eV": 1.09, "magnetic_order": "ferromagnetic", "kind_of_order_is_decided_in_this_method": false}, "notes_on_the_results": {"notes": ["The valence top is in the minority spin, and the conduction bottom in the other.", "HSE06's state is the lower of two that were found with the d or f orbitals filled differently, by 16 meV per atom.", "HSE06 with spin–orbit coupling isn't set up here for magnets. The change that the coupling makes in r²SCAN+rVV10 would leave a gap of 1.96 eV, but what it does to this partly filled shell there needn't hold in HSE06.", "The remaining notes are on the crystal's structure and ground state.", "The magnetic order is undecided, since the lowest states are too close to rank with confidence. The spins lie 7.0 Å or more apart and hardly couple, so they would be paramagnetic at all but the lowest temperatures."]}, "run_times": {"this_property": ["HSE06 single point with band energies (18 atoms, 18 k-points, bands at 4 k-points, spin-polarised): 5.5 min on 16 vCPUs (AMD EPYC).", "HSE06 single point with band energies (18 atoms, 18 k-points, bands at 4 k-points, spin-polarised): 6.3 min on 32 vCPUs (Intel Xeon).", "PBEsol+U single point, 2 runs (18 atoms, 2×2×2 k-mesh, spin-polarised): 15 to 31 s each on 4 vCPUs (AMD EPYC).", "PBEsol+U search for the lowest filling of the orbitals (18 atoms, 2×2×2 k-mesh, spin-polarised, light settings): 8.0 min on 4 vCPUs (AMD EPYC).", "Together these used 5.4 vCPU-hours."]}}